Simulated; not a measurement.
{"formula": "CdIn2S4", "space_group": "Fd-3m", "property": "the gap in a hybrid made for molecules, with unscreened exchange at long range", "method": {"name": "a long-range corrected hybrid, starting from the crystal as relaxed in r²SCAN", "program": "dft", "settings": {"hybrid": "CAM-B3LYP"}, "run_in": "CAM-B3LYP", "as_run": ["The DFT code calculated the crystal as relaxed in r²SCAN, with no atom moved, in CAM-B3LYP, which has 19% exact exchange at short range and 65% at long range, with parameters fitted to molecules."], "in_general": "CAM-B3LYP (Yanai et al., 2004) and LC-ωPBE (Vydrov and Scuseria, 2006) lack a crystal's screening. Spin–orbit coupling and zero-point motion are left out. Allowing for those, in our tests CAM-B3LYP's gaps were 1 to 3 eV too wide in semiconductors and main-group oxides, and LC-ωPBE's 4 to 5, reaching 5 and 7 with partly filled d shells. CAM-B3LYP was within about 1 eV in alkali halides and alkaline-earth fluorides. The DFT code gives the levels and the moments. Our own scripts find the band edges, taking levels between the k-mesh's points from a like hybrid of shorter range.", "caveats": ["It is calculated as a normal spinel, with all the Cd on the tetrahedral sites. Real samples can be partly inverted."]}, "notes": ["The DFT code calculated the crystal as relaxed in r²SCAN, with no atom moved, in CAM-B3LYP, which has 19% exact exchange at short range and 65% at long range, with parameters fitted to molecules."], "structure": {"origin_choice": 2, "cell": {"a": 10.918}, "sites": [["Cd", "8a", 0.125, 0.125, 0.125], ["In", "16d", 0.5, 0.5, 0.5], ["S", "32e", 0.2595, 0.2595, 0.2595]], "relaxed_in": "r²SCAN", "starting_structure": "a measured one from the Crystallography Open Database"}, "values": {"band_gap_by_CAM-B3LYP_in_eV": 4.74}, "notes_on_the_results": {"notes": ["Band gap (CAM-B3LYP): 4.74 eV, indirect, from a point near k = (0.6, 0.6, 0) to Γ. The least direct gap is 4.90 eV, at Γ. r²SCAN's own gap is 1.77 eV, and its least direct gap is 1.89 eV. Here k is in the reciprocal axes of the conventional cell."]}, "run_times": {"this_calculation": ["CAM-B3LYP single point (14 atoms, 3×3×3 k-mesh): 12 s on 16 vCPUs (AMD EPYC).", "The DFT code, double-range-separated hybrid single point with band energies (14 atoms, 3×3×3 k-mesh, bands at 4 k-points): 32 s on 16 vCPUs (AMD EPYC).", "Together these used 12 vCPU-minutes."]}}